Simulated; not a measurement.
{"title": "On CaF₂(111), one Ca atom takes 2 Cl in exchange for the surface's halide", "sort": "ligand exchange", "process": "A model of a step in thermal atomic layer etching. Materials and reagents are varied systematically, so this pair needn't be a known or workable etch.", "surface": "CaF₂(111). The reacting atom is one of the top Ca atoms, chosen for its low coordination. It starts with 7 F as neighbours, of which no F is terminal.", "notation": "Each energy is that of its equation's right side less the left, so it's negative where energy is released. What isn't in square brackets is a gas.", "series": [{"series": "On fluorides and fluorinated surfaces, a metal atom takes 2 Cl in exchange for the surface's halide", "what_changes": "the surface", "here": "CaF₂(111)"}, {"series": "On the (111) face of a fluorite difluoride, a metal atom takes 2 Cl in exchange for the surface's halide", "what_changes": "the compound", "here": "CaF₂"}, {"series": "On CaF₂(111), one Ca atom takes 2 of an anionic ligand in exchange for the surface's halide", "what_changes": "the ligand", "here": "Cl"}, {"series": "On CaF₂(111), one Ca atom takes one Cl after another", "what_changes": "their number", "here": 2}, {"series": "On fluorides and fluorinated surfaces, a metal atom takes as many Cl as its valence", "what_changes": "the surface", "here": "CaF₂(111)"}], "method": {"slab": "The slab was cut from the crystal, at r²SCAN+rVV10's lattice, as a stoichiometric and nonpolar one whose ending the learned potential PET-MAD chose. Both its sides were relaxed in r²SCAN+rVV10 before its lowest atoms were held. For this record DFT relaxed all but the 24 held atoms of the slab's 108 (Ca₃₆F₇₂), in a periodic cell of 13.27 by 13.27 Å at 60° (1.52 nm²) that is 27.5 Å high.", "dft": "Plane-wave PAW DFT in our DFT code, with a cutoff of 570 eV (around which the plane waves fade out), the Γ point alone, Gaussian smearing of 0.02 eV and a dipole correction. Each gas is one molecule in a box, at the same cutoff. Structures were converged on r²SCAN+rVV10's own forces, to 0.03 eV/Å unless a doubt says otherwise, by our optimiser, in which a learned potential only chooses the next point. Each energy is then a single point with a search for lower electronic states, magnetic ones included. The values in HSE06-D3(BJ), rev-vdW-DF2, RPBE and ωB97M-V are such single points on r²SCAN+rVV10's structures, and not those methods' own minima or saddles. RPBE has no dispersion term, so can put a state that dispersion binds, as it does a large adsorbed molecule, far too high.", "search": "Each changed surface was searched with the potential PET-MAD-S 1.6, learned from r²SCAN without spin, with D3(BJ) added, in 144 to 480 relaxations from random starts, short hot dynamics, ligands placed anew and hops of anions. Only forms in which every ligand is whole and bonded to the reacting atom, and no other metal atom has moved by over 1.6 Å, were counted. Those counts include a deeper search, from new starts and with more moves of anions, for the surface with 2 Cl on its Ca atom and 2 F fewer and the surface without its Ca atom and 2 F. The vacancy was also searched without the limit on moves, which gained 0.1 eV at most. Molecules' shapes and spins were searched with the learned potential OrbMol-v2. DFT relaxed the lowest one or few of each, and its own lowest is given. A lower form may exist.", "crystal": "The bulk crystal is CaF₂ in the space group Fm-3m, relaxed in r²SCAN+rVV10, with a 7×7×7 mesh of k-points."}, "known_errors": ["This sort missed our check against the temperatures at which chlorosilanes and TiCl₄ begin to etch fluoride powders, which tests only an order. Over 17 cases, the energy of an atom's whole removal from one flat face in r²SCAN+rVV10 put 28 of 38 like pairs (74%) in the measured order, where the mark was 75% and chance gives 50%. Those cases rest on seven slabs, and no other ligand or sort of surface was tested.", "A search with twice the effort and another seed led DFT to a form of one of the changed surfaces over 0.1 eV lower in 11 of 46 repeated cases (by up to 1.33 eV). Those repeats were made without any deeper search. On halides, slabs with 1.5 to 2.1 times the atoms changed 12 cases' energies by 0.076 eV on average (2.1% of their mean size), and by at most 0.22. VASP, on the same structures and where it found the same total moments, changed 26 cases' energies by 0.035 eV on average (1.3% of their mean size), and by at most 0.18. A finer k-mesh changed 24 cases' energies by 0.007 eV on average (0.2% of their mean size), and by at most 0.08.", "With two or more ligands on the atom, one search alone can miss a far lower form. ", "Molecules and crystals passed our check of the changes between like cases, against measured or tabulated enthalpies, which include the vibrations that these energies lack. r²SCAN+rVV10's mean errors, with their shares of the enthalpies' mean size, were 0.17 eV (5%) for 19 sublimations of halides, 0.10 eV (9%) for 13 gaseous dimers and adducts, 0.31 eV (33%) for 9 gas reactions that each exchange two to four F for Cl (half of it from InF₃ alone) and 0.33 eV (35%) for 4 reactions that form gaseous acetylacetonates. In the first two groups its values mostly lie above the enthalpies. On r²SCAN+rVV10's structures the four shares were 4, 8, 50 and 52% in HSE06-D3(BJ); 11, 10, 39 and 46% in rev-vdW-DF2; 43, 42, 41 and 53% in RPBE; 4, 5, 35 and 24% in ωB97M-V.", "Energies are electronic ones, extrapolated to no smearing, with no zero-point, thermal or entropy terms and no spin–orbit coupling. They hold for this slab and coverage, and the slab's size wasn't varied for this case.", "These are differences between minima. No barrier was calculated, nor any decomposition of the ligands, and each gas is the one written molecule, though some would condense or form larger ones."], "values": [{"quantity": "energy to take up the last ligand from its acid", "definition": "[the surface with 1 Cl on its Ca atom and 1 F fewer] + HCl → [the surface with 2 Cl on its Ca atom and 2 F fewer] + HF", "eV": {"r²SCAN+rVV10": -0.1, "HSE06-D3(BJ)": -0.24, "rev-vdW-DF2": -0.03, "RPBE": 0.1, "ωB97M-V": -0.12}, "agreement": "The 4 methods with dispersion agree on the sign, and span 0.21 eV. RPBE, without dispersion, has the opposite sign to r²SCAN+rVV10."}, {"quantity": "energy for the atom to leave with its ligands", "definition": "[the surface with 2 Cl on its Ca atom and 2 F fewer] → [the surface without its Ca atom and 2 F] + CaCl₂", "eV": {"r²SCAN+rVV10": 6.39, "HSE06-D3(BJ)": 6.43, "rev-vdW-DF2": 5.8, "RPBE": 4.31, "ωB97M-V": 6.44}, "agreement": "The 4 methods with dispersion agree on the sign, and span 0.64 eV, or 10% of r²SCAN+rVV10's value. RPBE, without dispersion, has the same sign as r²SCAN+rVV10."}, {"quantity": "energy for the atom to leave as its plain halide", "definition": "[the starting surface] → [the surface without its Ca atom and 2 F] + CaF₂", "eV": {"r²SCAN+rVV10": 6.55, "HSE06-D3(BJ)": 6.46, "rev-vdW-DF2": 5.92, "RPBE": 4.75, "ωB97M-V": 6.66}, "agreement": "The 4 methods with dispersion agree on the sign, and span 0.74 eV, or 11% of r²SCAN+rVV10's value. RPBE, without dispersion, has the same sign as r²SCAN+rVV10."}, {"quantity": "energy of the whole removal from this site", "definition": "[the starting surface] + 2 HCl → [the surface without its Ca atom and 2 F] + CaCl₂ + 2 HF", "eV": {"r²SCAN+rVV10": 6.1, "HSE06-D3(BJ)": 5.86, "rev-vdW-DF2": 5.66, "RPBE": 4.42, "ωB97M-V": 6.12}, "agreement": "The 4 methods with dispersion agree on the sign, and span 0.46 eV, or 8% of r²SCAN+rVV10's value. RPBE, without dispersion, has the same sign as r²SCAN+rVV10."}, {"quantity": "energy of the whole removal from the bulk crystal", "definition": "[one Ca atom's share of the bulk crystal] + 2 HCl → CaCl₂ + 2 HF", "eV": {"r²SCAN+rVV10": 4.17, "HSE06-D3(BJ)": 3.98, "rev-vdW-DF2": 3.87, "RPBE": 2.86, "ωB97M-V": 4.06}, "agreement": "The 4 methods with dispersion agree on the sign, and span 0.30 eV, or 7% of r²SCAN+rVV10's value. RPBE, without dispersion, has the same sign as r²SCAN+rVV10."}, {"quantity": "energy to take up the last ligand from another reagent", "definition": "[the surface with 1 Cl on its Ca atom and 1 F fewer] + SiCl₄ → [the surface with 2 Cl on its Ca atom and 2 F fewer] + SiFCl₃", "eV": {"r²SCAN+rVV10": -0.64, "HSE06-D3(BJ)": -0.68, "rev-vdW-DF2": -0.51, "RPBE": -0.37, "ωB97M-V": -0.64}, "agreement": "The 4 methods with dispersion agree on the sign, and span 0.17 eV, or 27% of r²SCAN+rVV10's value. RPBE, without dispersion, has the same sign as r²SCAN+rVV10."}, {"quantity": "energy of the whole removal from this site by that reagent", "definition": "[the starting surface] + 2 SiCl₄ → [the surface without its Ca atom and 2 F] + CaCl₂ + 2 SiFCl₃", "eV": {"r²SCAN+rVV10": 5.01, "HSE06-D3(BJ)": 5.0, "rev-vdW-DF2": 4.7, "RPBE": 3.49, "ωB97M-V": 5.08}, "agreement": "The 4 methods with dispersion agree on the sign, and span 0.38 eV, or 8% of r²SCAN+rVV10's value. RPBE, without dispersion, has the same sign as r²SCAN+rVV10."}], "states": {"about": "All of these are r²SCAN+rVV10's, unless a key names another method. An atom's number is its place in the cell, and a bonded neighbour is any atom within about 1.3 times the sum of the covalent radii. A slab's gap and edges are those of the whole thin slab at its k-points, surface states and underside included, so they aren't the material's own. Where a molecule has no bound empty level, its LUMO is a state of its box. The dipole is the whole cell's, and is positive where its positive end is on top. Numbers differ from state to state. Positions are those of the reacting atom, its ligands and their bonded neighbours, or of the atoms around a vacancy, with the vacuum along +z.", "each": [{"state": "the starting surface", "formula": "Ca₃₆F₇₂", "bonded_neighbours_Å": {"Ca16": "F64 2.33, F96 2.35, F65 2.35, F86 2.35, F84 2.35, F67 2.35, F87 2.35"}, "bonds_that_tie_it_to_the_surface_Å": {"Ca16": [2.33, 2.35, 2.35, 2.35, 2.35, 2.35, 2.35]}, "bader_charges_e": {"Ca16": 1.7}, "gap_eV": {"r²SCAN+rVV10": 7.54, "HSE06-D3(BJ)": 8.63}, "band_edges_from_the_vacuum_eV": {"r²SCAN+rVV10": {"highest_filled": -8.5, "lowest_empty": -0.96}, "HSE06-D3(BJ)": {"highest_filled": -9.56, "lowest_empty": -0.93}}, "dipole_e_Å": 0.03, "positions_Å": "Ca16 9.95 9.58 13.05; F64 9.95 9.58 10.71; F65 7.74 9.58 12.25; F67 11.06 7.66 12.26; F84 11.06 11.49 12.26; F86 8.85 7.66 13.84; F87 12.16 9.58 13.84; F96 8.85 11.49 13.85"}, {"state": "the surface with 1 Cl on its Ca atom and 1 F fewer", "formula": "Ca₃₆ClF₇₁", "bonded_neighbours_Å": {"Ca16": "F65 2.31, F86 2.31, F95 2.32, F64 2.34, F84 2.36, F67 2.36, Cl108 2.82"}, "bonds_that_tie_it_to_the_surface_Å": {"Ca16": [2.31, 2.31, 2.32, 2.34, 2.36, 2.36]}, "ligands'_bonds_to_metal_atoms_Å": ["Cl: Cl108–Ca16 2.82, Cl108–Ca24 2.82, Cl108–Ca34 2.81"], "rise_from_its_starting_place_Å": 0.01, "bader_charges_e": {"Ca16": 1.68, "Cl108": -0.82}, "gap_eV": {"r²SCAN+rVV10": 6.48, "HSE06-D3(BJ)": 7.15}, "dipole_e_Å": -0.22}, {"state": "the surface with 2 Cl on its Ca atom and 2 F fewer", "formula": "Ca₃₆Cl₂F₇₀", "bonded_neighbours_Å": {"Ca16": "F86 2.29, F65 2.31, F67 2.31, F64 2.35, F84 2.36, Cl107 2.80, Cl108 2.80"}, "bonds_that_tie_it_to_the_surface_Å": {"Ca16": [2.29, 2.31, 2.31, 2.35, 2.36]}, "ligands'_bonds_to_metal_atoms_Å": ["Cl: Cl107–Ca16 2.80, Cl107–Ca24 2.78, Cl107–Ca34 2.80", "Cl: Cl108–Ca16 2.80, Cl108–Ca33 2.80, Cl108–Ca36 2.78"], "rise_from_its_starting_place_Å": 0.03, "bader_charges_e": {"Ca16": 1.66, "Cl107": -0.81, "Cl108": -0.81, "sum over the ligands": -1.62}, "gap_eV": {"r²SCAN+rVV10": 6.38, "HSE06-D3(BJ)": 7.02}, "band_edges_from_the_vacuum_eV": {"r²SCAN+rVV10": {"highest_filled": -7.83, "lowest_empty": -1.45}, "HSE06-D3(BJ)": {"highest_filled": -8.46, "lowest_empty": -1.44}}, "dipole_e_Å": -0.44, "positions_Å": "Ca16 9.90 9.50 13.08; Ca24 13.33 7.55 13.05; Ca33 10.01 13.47 13.07; Ca34 13.30 11.57 13.07; Ca36 6.51 11.49 13.05; F64 9.94 9.56 10.73; F65 7.74 9.64 12.29; F67 11.11 7.69 12.29; F84 11.02 11.44 12.33; F86 8.82 7.62 13.80; Cl107 12.21 9.53 14.65; Cl108 8.78 11.52 14.65"}, {"state": "HCl", "formula": "HCl", "bonded_neighbours_Å": {"H1": "Cl2 1.28"}, "bader_charges_e": {"H1": 0.29, "Cl2": -0.29}}, {"state": "HF", "formula": "HF", "bonded_neighbours_Å": {"H1": "F2 0.92"}, "bader_charges_e": {"H1": 0.72, "F2": -0.72}}, {"state": "the surface without its Ca atom and 2 F", "formula": "Ca₃₅F₇₀", "other_starts_relaxed_by_dft_lie_higher_by_eV": [0.26, 0.45], "bonded_neighbours_Å": {"F64": "Ca30 2.25, Ca35 2.25, Ca14 2.38", "F63": "Ca14 2.24, Ca31 2.25, Ca15 2.25", "F66": "Ca21 2.21, Ca23 2.29, Ca15 2.33", "F83": "Ca32 2.21, Ca33 2.29, Ca31 2.33", "F93": "Ca33 2.21, Ca23 2.21", "Ca23": "F93 2.21, F66 2.29, F84 2.37, F37 2.38, F44 2.39, F48 2.43, F86 2.49", "Ca33": "F93 2.21, F83 2.29, F85 2.37, F72 2.38, F44 2.39, F70 2.43, F92 2.49", "Ca35": "F71 2.22, F64 2.25, F74 2.26, F87 2.30, F78 2.31, F90 2.33"}, "gap_eV": {"r²SCAN+rVV10": 6.36, "HSE06-D3(BJ)": 7.39}, "dipole_e_Å": 0.2, "positions_Å": "Ca23 -0.04 7.70 13.10; Ca33 -0.04 11.45 13.10; Ca35 6.43 11.42 12.96; F63 9.95 9.58 10.56; F64 7.56 9.57 12.35; F66 -2.18 7.48 12.32; F83 -2.18 11.68 12.31; F93 -0.58 9.58 14.14"}, {"state": "CaCl₂", "formula": "CaCl₂", "bonded_neighbours_Å": {"Ca1": "Cl2 2.46, Cl3 2.46"}, "bader_charges_e": {"Ca1": 1.63, "Cl2": -0.82, "Cl3": -0.82}, "homo_lumo_gap_eV": {"r²SCAN+rVV10": 5.06, "HSE06-D3(BJ)": 5.44}, "positions_Å": "Ca1 8.01 8.01 8.50; Cl2 9.65 7.06 6.94; Cl3 6.36 8.93 10.07"}, {"state": "CaF₂", "formula": "CaF₂", "bonded_neighbours_Å": {"Ca1": "F3 1.98, F2 1.98"}, "bader_charges_e": {"Ca1": 1.65, "F3": -0.82}}, {"state": "SiCl₄", "formula": "SiCl₄", "bonded_neighbours_Å": {"Si1": "Cl3 2.02, Cl2 2.02, Cl5 2.02, Cl4 2.02"}, "bader_charges_e": {"Si1": 3.03, "Cl5": -0.76}}, {"state": "SiFCl₃", "formula": "SiCl₃F", "bonded_neighbours_Å": {"Si1": "F2 1.57, Cl3 2.01, Cl4 2.01, Cl5 2.01"}, "bader_charges_e": {"Si1": 3.14, "F2": -0.86, "Cl5": -0.76}}]}, "run_times": ["r²SCAN+rVV10 relaxation in our DFT code, with the learned potential PET-MAD choosing the steps, 9 runs (105 to 108 atoms): 29 to 86 s each on 16 vCPUs (AMD EPYC, Intel Xeon).", "r²SCAN+rVV10 single point in our DFT code, with a search for lower electronic states, 9 runs (105 to 108 atoms): 48 to 102 s each on 16 vCPUs (AMD EPYC, Intel Xeon).", "search for low forms with the learned potential PET-MAD and D3(BJ), 7 runs (105 to 108 atoms): 1,207 to 3,940 s each on 16 vCPUs (AMD EPYC, Intel Xeon).", "search for low forms with the learned potential PET-MAD and D3(BJ) (108 atoms): 2,636 s on 32 vCPUs (AMD EPYC).", "rev-vdW-DF2 single point in our DFT code, with a search for lower electronic states, 5 runs (105 to 108 atoms): 33 to 80 s each on 16 vCPUs (AMD EPYC, Intel Xeon).", "RPBE single point in our DFT code, with a search for lower electronic states, 5 runs (105 to 108 atoms): 28 to 44 s each on 16 vCPUs (AMD EPYC, Intel Xeon).", "HSE06-D3(BJ) single point in our DFT code, with a search for lower electronic states (108 atoms): 13 s on one H100.", "ωB97M-V single point in our DFT code, with a search for lower electronic states, 3 runs (105 to 108 atoms): 31 to 35 s each on one H200.", "HSE06-D3(BJ) single point in our DFT code, with a search for lower electronic states, 2 runs (108 atoms): 225 to 501 s each on 16 vCPUs (AMD EPYC, Intel Xeon).", "ωB97M-V single point in our DFT code, with a search for lower electronic states, 2 runs (108 atoms): 1,072 to 3,006 s each on 16 vCPUs (AMD EPYC, Intel Xeon).", "search for a molecule's low forms with the learned potential OrbMol-v2, 6 runs (2 to 5 atoms): 7 to 18 s each on 8 vCPUs (AMD EPYC).", "r²SCAN+rVV10 relaxation of a molecule in our DFT code, with the learned potential OrbMol-v2 choosing the steps, 6 runs (2 to 5 atoms): 12 to 28 s each on 16 vCPUs (AMD EPYC).", "r²SCAN+rVV10 single point of a molecule in our DFT code, with a search for lower electronic states, 6 runs (2 to 5 atoms): 31 to 37 s each on 8 vCPUs (AMD EPYC).", "rev-vdW-DF2 single point of a molecule in our DFT code, with a search for lower electronic states, 6 runs (2 to 5 atoms): 18 to 26 s each on 8 vCPUs (AMD EPYC).", "RPBE single point of a molecule in our DFT code, with a search for lower electronic states, 6 runs (2 to 5 atoms): 9 to 12 s each on 8 vCPUs (AMD EPYC).", "HSE06-D3(BJ) single point of a molecule in our DFT code, with a search for lower electronic states, 6 runs (2 to 5 atoms): 17 to 29 s each on 8 vCPUs (AMD EPYC).", "ωB97M-V single point of a molecule in our DFT code, with a search for lower electronic states, 6 runs (2 to 5 atoms): 57 to 99 s each on 8 vCPUs (AMD EPYC).", "HSE06-D3(BJ) single point in our DFT code, with a search for lower electronic states, 2 runs (105 atoms): 15 to 19 s each on one H200.", "r²SCAN+rVV10 single point of the bulk crystal in our DFT code, with a search for lower electronic states (3 atoms): 4 s on 16 vCPUs (AMD EPYC).", "rev-vdW-DF2 single point of the bulk crystal in our DFT code, with a search for lower electronic states (3 atoms): 3 s on 16 vCPUs (AMD EPYC).", "RPBE single point of the bulk crystal in our DFT code, with a search for lower electronic states (3 atoms): 4 s on 16 vCPUs (AMD EPYC).", "HSE06-D3(BJ) single point of the bulk crystal in our DFT code, with a search for lower electronic states (3 atoms): 34 s on 16 vCPUs (AMD EPYC).", "ωB97M-V single point of the bulk crystal in our DFT code, with a search for lower electronic states (3 atoms): 17 s on one H200."]}